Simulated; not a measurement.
{"series": "The resistance of grain boundaries in NiSi2 (fluorite): symmetric tilt about [11-2]", "what_changes": "the tilt angle, which is 0° on (1-10). A member keeps its usual name, which may be another description of the same boundary.", "about": "These values are gathered from the members' own records, and the series may have further members that aren't given here. A pair of members is compared in the methods that have both. The methods disagree on it if two put it in opposite orders, each by more than any stated margin, and it's otherwise too close to tell if one is within that margin. Signs are counted likewise. A percentage is null where the mean size is within the margin. Agreement between methods doesn't show that they're right.", "quantities": [{"quantity": "the specific resistance at 300 K, in fΩ m²", "methods_and_checks": ["Landauer transmission from plane-wave DFT, in r²SCAN, PBEsol and LAK (the meta-GGA of Lebeda, Aschebrock and Kümmel), across one flat, ordered boundary that r²SCAN relaxed from potentials' proposals. The resistance leaves out the perfect crystals' ballistic one. We found no usable measurement of the resistance of a boundary or fault in such a compound. On elemental metals' clean boundaries this method missed its lab check, as in earlier studies, since real polycrystals resisted up to several times as much."], "members": [{"member": "Σ75 (7-51)[11-2] symmetric tilt boundary, at 23.1°", "note": "Few or none of the search's random starts led straight to this form, so a lower one may well exist. The bicrystal in which it was searched was distorted even in its grains' middles, so thicker grains may have another form. In the transmission's longer slab r²SCAN leaves a force of 0.12 eV/Å on a relaxed atom.", "r²SCAN": 3.33, "PBEsol": 2.8, "LAK": 3.69}, {"member": "Σ21 (4-21)[11-2] symmetric tilt boundary, at 44.4°", "r²SCAN": 3.38, "PBEsol": 2.84, "LAK": 3.79}, {"member": "Σ11 (113)[1-10] symmetric tilt boundary, at 63.0°", "r²SCAN": 3.02, "PBEsol": 2.4, "LAK": 3.69}, {"member": "Σ15 (5-12)[11-2] symmetric tilt boundary, at 78.5°", "r²SCAN": 3.58, "PBEsol": 2.97, "LAK": 3.96}, {"member": "Σ59 (7-13)[11-2] symmetric tilt boundary, at 85.1°", "r²SCAN": 3.99, "PBEsol": 3.25, "LAK": 4.55}, {"member": "Σ5 (210)[001] symmetric tilt boundary, at 101.5°", "note": "Few or none of the search's random starts led straight to this form, so a lower one may well exist.", "r²SCAN": 4.18, "PBEsol": 3.41, "LAK": 4.74}, {"member": "Σ35 (513)[11-2] symmetric tilt boundary, at 122.9°", "note": "Few or none of the search's random starts led straight to this form, so a lower one may well exist.", "r²SCAN": 3.89, "PBEsol": 3.47, "LAK": 4.21}, {"member": "Σ7 (321)[-111] symmetric tilt boundary, at 135.6°", "r²SCAN": 3.97, "PBEsol": 3.37, "LAK": 4.43}, {"member": "Σ83 (735)[11-2] symmetric tilt boundary, at 143.8°", "r²SCAN": 2.77, "PBEsol": 2.28, "LAK": 3.09}, {"member": "Σ29 (423)[11-2] symmetric tilt boundary, at 149.6°", "r²SCAN": 3.28, "PBEsol": 2.83, "LAK": 3.6}, {"member": "Σ3 (111)[1-10] symmetric tilt boundary, at 180°", "r²SCAN": 4.64, "PBEsol": 3.8, "LAK": 5.23}], "agreement": {"margin": 0.02, "all methods": {"on_each_member's_sign": {"agree": 11, "disagree": 0}, "on_each_pair's_order": {"agree": 47, "disagree": 6, "too_close_to_tell": 2}}, "PBEsol against r²SCAN": {"on_each_member's_sign": {"agree": 11, "disagree": 0}, "on_each_pair's_order": {"agree": 49, "disagree": 4, "too_close_to_tell": 2}, "mean_difference": -0.601, "mean_absolute_difference_as_percent_of_the_mean_size": 16.5, "mean_absolute_difference_in_changes_between_members_as_percent_of_their_mean_size": 24.5}, "LAK against r²SCAN": {"on_each_member's_sign": {"agree": 11, "disagree": 0}, "on_each_pair's_order": {"agree": 52, "disagree": 1, "too_close_to_tell": 2}, "mean_difference": 0.45, "mean_absolute_difference_as_percent_of_the_mean_size": 12.4, "mean_absolute_difference_in_changes_between_members_as_percent_of_their_mean_size": 22.5}}}]}